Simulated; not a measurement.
{"material": "Al0.67Sc0.33N with As on 8.33% of the anion sites, stress-free", "series": ["Wurtzites with 4 As on anion sites, in a cell of 48 formula units, stress-free: the host changes", "Al0.67Sc0.33N with n As on anion sites, in a cell of 48 formula units, stress-free: the number n changes"], "method": "Plane-wave PAW DFT in our DFT code, with static nuclei, in a neutral periodic cell of 48 formula units, Al32Sc16N44As4. Structures were searched with the learned potential PET-MAD, which also proposed the steps, and relaxed on r²SCAN+rVV10's forces at the k-point (¼, ¼, ¼). Values in r²SCAN, PBEsol and LDA are each relaxed again in that functional, on its own lattice, and HSE06's are single points on the r²SCAN+rVV10 structures. Energies, gaps and charges are taken on four k-points that include Γ, after a search for lower electronic states, which also tries spin in the main method, and in the others if the gap is narrow. A gap is between the last filled and the first empty level there, a defect's included. The smooth cutoff is centred at 570 eV, or 510 eV in HSE06. The cell's size and c/a are free, and it keeps its hexagonal or cubic shape. The cations are in one fixed quasi-random arrangement. Coordinations are Hoppe's effective ones, with their weighted bond lengths. PET-MAD tried each compensating vacancy or guest anion on each site in turn, separately in each stress-free phase. The layered structure is the wurtzite's own cell, relaxed with each column's mean buckling held at zero, so it needn't be a minimum. Rock salt and zinc blende have a quasi-random arrangement of their own. Two cells' levels are lined up by the mean electrostatic potential at their N atoms. There is no vibrational, surface or interface energy.", "known_errors": ["The checks against measurements give mean differences, for r²SCAN+rVV10 unless another method is named. Our marks were set beforehand. A value's is in brackets, and changes between compositions or stresses have to be within 50% of their size, with 80% going the right way.", "The lattice constant a, against AlScN and GaScN films: 0.8% off on 13 values (mark 1%); the changes are 31% off; 9 of 9 go the right way. This met our marks.", "The ratio c/a, against AlScN, AlBN, GaScN and ZnMgO films: 0.9% off on 20 values (mark 1.5%); the changes are 33% off; 12 of 12 go the right way. This met our marks.", "The HSE06 gap, against AlScN, AlBN, AlYN and ZnMgO films: 12% off on 13 values (mark 10%); the changes are 39% off; 7 of 8 go the right way. This missed our marks.", "The dopant's share past which rock salt is lower than wurtzite, against where it first appears in films: 33% off on 4 values (mark 25%). This missed our marks. It's 49% against 35 to 40% in AlScN, 37% against 58% in ZnMgO, and 19% against 30% in AlCrN.", "Other dopants weren't checked, nor the effects of vacancies or strain.", "VASP's r²SCAN+rVV10 differs by 1% on 7 energies (of 339 meV per formula unit on average).", "In undoped crystals, on 33 energies (of 350 meV per formula unit on average), the differences from the RPA are 3% for r²SCAN+rVV10, 5% for r²SCAN, 9% for PBEsol, 6% for LDA and 4% for HSE06.", "A doped cell's stress-free phases are searched twice, the second time harder. So a lower form may remain.", "Another quasi-random arrangement of the dopants changed 36 energies between phases by 5% on average, and 27 meV per formula unit at most."], "energy_over_the_wurtzite_phase_meV_per_formula_unit": {"layered hexagonal (held flat)": {"r²SCAN+rVV10": 207.6, "r²SCAN": 217.3, "PBEsol": 162.6, "LDA": 156.2, "HSE06": 209.0, "methods_agree_on_the_sign": "yes"}, "rock salt": {"r²SCAN+rVV10": 242.5, "r²SCAN": 281.2, "PBEsol": 160.0, "LDA": 144.7, "HSE06": 250.5, "methods_agree_on_the_sign": "yes"}, "zinc blende": {"r²SCAN+rVV10": 104.7, "r²SCAN": 103.6, "PBEsol": 98.2, "LDA": 104.0, "HSE06": 103.7, "methods_agree_on_the_sign": "yes"}}, "lowest_of_these": {"r²SCAN+rVV10": "wurtzite", "r²SCAN": "wurtzite", "PBEsol": "wurtzite", "LDA": "wurtzite", "HSE06": "wurtzite"}, "changes": {"from": "AlN with Sc on 33.3% of the cation sites, stress-free", "the layered hexagonal (held flat) phase's energy over the wurtzite phase's, in meV per formula unit": {"r²SCAN+rVV10": 132.0, "r²SCAN": 131.0, "PBEsol": 121.9, "LDA": 125.2, "HSE06": 134.9, "methods_agree_on_the_sign": "yes"}, "the rock salt phase's energy over the wurtzite phase's, in meV per formula unit": {"r²SCAN+rVV10": 140.6, "r²SCAN": 133.8, "PBEsol": 133.6, "LDA": 141.4, "HSE06": 141.5, "methods_agree_on_the_sign": "yes"}, "the zinc blende phase's energy over the wurtzite phase's, in meV per formula unit": {"r²SCAN+rVV10": 1.1, "r²SCAN": 1.5, "PBEsol": -0.7, "LDA": 0.8, "HSE06": -3.2, "methods_agree_on_the_sign": "too close to tell"}, "the wurtzite phase's gap, in eV": {"r²SCAN+rVV10": -1.59, "r²SCAN": -1.62, "PBEsol": -1.47, "LDA": -1.49, "HSE06": -1.87, "methods_agree_on_the_sign": "yes"}, "the wurtzite phase's last filled and first empty levels, in eV": {"HSE06": [1.33, -0.54]}}, "phases": {"wurtzite": {"search": "PET-MAD relaxed 251 starts, of which 251 kept this phase, and r²SCAN+rVV10 refined 9.", "r²SCAN+rVV10": {"a_A": 3.322, "c_A": 5.124, "c_over_a": 1.543, "mean_u": 0.3934, "least_and_most_buckling_of_a_column_A": [0.04, 0.72], "volume_per_cation_site_A3": 24.48, "by_element": {"Al": {"coordination": 3.7, "bond_A": 1.913, "bader_charge_e": 2.48}, "Sc": {"coordination": 3.8, "bond_A": 2.117, "bader_charge_e": 1.86}, "N": {"coordination": 3.8, "bond_A": 1.95, "bader_charge_e": -2.3}, "As": {"coordination": 4.5, "bond_A": 2.452, "bader_charge_e": -1.99}}}, "r²SCAN": {"a_A": 3.326, "c_A": 5.136}, "PBEsol": {"a_A": 3.324, "c_A": 5.116}, "LDA": {"a_A": 3.298, "c_A": 5.067}, "gap_eV": {"r²SCAN+rVV10": 2.11, "r²SCAN": 2.13, "PBEsol": 1.72, "LDA": 1.65, "HSE06": 2.71}, "lowest_sites_found": [{"what": "As", "bonded_sites": ["Al", "Al", "Al", "Sc"]}, {"what": "As", "bonded_sites": ["Al", "Al", "Al", "Sc"]}, {"what": "As", "bonded_sites": ["Al", "Al", "Sc", "Sc"]}, {"what": "As", "bonded_sites": ["Al", "Sc", "Sc", "Sc"]}]}, "layered hexagonal (held flat)": {"r²SCAN+rVV10": {"a_A": 3.507, "c_A": 4.391, "c_over_a": 1.252, "mean_u": 0.5, "least_and_most_buckling_of_a_column_A": [0.0, 0.0], "volume_per_cation_site_A3": 23.38, "by_element": {"Al": {"coordination": 4.0, "bond_A": 1.967, "bader_charge_e": 2.49}, "Sc": {"coordination": 4.5, "bond_A": 2.156, "bader_charge_e": 1.84}, "N": {"coordination": 4.2, "bond_A": 2.006, "bader_charge_e": -2.31}, "As": {"coordination": 4.9, "bond_A": 2.423, "bader_charge_e": -1.92}}}, "r²SCAN": {"a_A": 3.512, "c_A": 4.401}, "PBEsol": {"a_A": 3.508, "c_A": 4.374}, "LDA": {"a_A": 3.481, "c_A": 4.327}, "gap_eV": {"r²SCAN+rVV10": 1.26, "r²SCAN": 1.3, "PBEsol": 0.89, "LDA": 0.82, "HSE06": 1.82}, "last_filled_and_first_empty_levels'_shifts_from_the_wurtzite_phase_eV": {"HSE06": [0.83, -0.07]}}, "rock salt": {"search": "PET-MAD relaxed 251 starts, of which 251 kept this phase, and r²SCAN+rVV10 refined 12.", "r²SCAN+rVV10": {"a_A": 4.351, "volume_per_cation_site_A3": 20.59, "by_element": {"Al": {"coordination": 4.8, "bond_A": 2.026, "bader_charge_e": 2.49}, "Sc": {"coordination": 5.5, "bond_A": 2.21, "bader_charge_e": 1.88}, "As": {"coordination": 5.7, "bond_A": 2.473, "bader_charge_e": -2.05}, "N": {"coordination": 5.1, "bond_A": 2.073, "bader_charge_e": -2.31}}}, "r²SCAN": {"a_A": 4.362}, "PBEsol": {"a_A": 4.343}, "LDA": {"a_A": 4.305}, "gap_eV": {"r²SCAN+rVV10": 0.58, "r²SCAN": 0.62, "PBEsol": 0.17, "LDA": 0.08, "HSE06": 1.12}, "last_filled_and_first_empty_levels'_shifts_from_the_wurtzite_phase_eV": {"HSE06": [1.23, -0.36]}, "lowest_sites_found": [{"what": "As", "bonded_sites": ["Al", "Al", "Al", "Al", "Sc", "Sc"]}, {"what": "As", "bonded_sites": ["Al", "Al", "Al", "Al", "Sc", "Sc"]}, {"what": "As", "bonded_sites": ["Al", "Al", "Al", "Al", "Al", "Al"]}, {"what": "As", "bonded_sites": ["Al", "Al", "Al", "Al", "Sc", "Sc"]}]}, "zinc blende": {"search": "PET-MAD relaxed 251 starts, of which 251 kept this phase, and r²SCAN+rVV10 refined 15.", "r²SCAN+rVV10": {"a_A": 4.623, "volume_per_cation_site_A3": 24.7, "by_element": {"Al": {"coordination": 3.6, "bond_A": 1.914, "bader_charge_e": 2.46}, "Sc": {"coordination": 3.9, "bond_A": 2.1, "bader_charge_e": 1.88}, "N": {"coordination": 3.7, "bond_A": 1.955, "bader_charge_e": -2.27}, "As": {"coordination": 4.0, "bond_A": 2.383, "bader_charge_e": -2.15}}}, "r²SCAN": {"a_A": 4.63}, "PBEsol": {"a_A": 4.622}, "LDA": {"a_A": 4.584}, "gap_eV": {"r²SCAN+rVV10": 1.7, "r²SCAN": 1.72, "PBEsol": 1.28, "LDA": 1.27, "HSE06": 2.17}, "last_filled_and_first_empty_levels'_shifts_from_the_wurtzite_phase_eV": {"HSE06": [0.25, -0.29]}, "lowest_sites_found": [{"what": "As", "bonded_sites": ["Al", "Al", "Al", "Al"]}, {"what": "As", "bonded_sites": ["Al", "Al", "Al", "Al"]}, {"what": "As", "bonded_sites": ["Al", "Al", "Sc", "Sc"]}, {"what": "As", "bonded_sites": ["Al", "Al", "Al", "Al"]}]}}, "r²SCAN+rVV10_structure_of_the_wurtzite_phase": {"cell_A": [[9.965, 0.0, 0.0], [0.0, 11.506, 0.0], [0.0, 0.0, 10.249]], "fractional_positions": {"Al": "0.9940 0.0113 0.0050; 0.1596 0.2496 0.9941; 0.9964 0.1619 0.2499; 0.9913 0.0103 0.5032; 0.1161 0.2664 0.5159; 0.9892 0.1698 0.7578; 0.1533 0.4210 0.7596; 0.9910 0.6681 0.2584; 0.1278 0.9054 0.2509; 0.9851 0.5022 0.5122; 0.9855 0.6638 0.7579; 0.1258 0.9142 0.7645; 0.3321 0.1918 0.2268; 0.5094 0.4108 0.2550; 0.5439 0.2617 0.5139; 0.3382 0.4933 0.0029; 0.5124 0.7428 0.9971; 0.5456 0.8999 0.2609; 0.5446 0.7570 0.5200; 0.5438 0.8994 0.7580; 0.8318 0.2464 0.0022; 0.6708 0.1622 0.2575; 0.6807 0.0016 0.5057; 0.8318 0.2498 0.5075; 0.6790 0.1644 0.7532; 0.8322 0.4114 0.7534; 0.6639 0.4961 0.0026; 0.8389 0.9208 0.2638; 0.6805 0.5034 0.5100; 0.8308 0.7522 0.5071; 0.6844 0.6627 0.7581; 0.8384 0.9219 0.7500", "Sc": "0.1574 0.4155 0.2449; 0.9905 0.4965 0.9931; 0.1557 0.7536 0.9865; 0.1213 0.7665 0.5198; 0.3349 0.9997 0.9454; 0.5058 0.2539 0.9912; 0.3374 0.9652 0.4471; 0.3275 0.2008 0.7272; 0.5129 0.4275 0.7489; 0.3352 0.6707 0.2078; 0.3279 0.4583 0.4996; 0.3352 0.6710 0.7383; 0.6750 0.0009 0.0043; 0.8298 0.4084 0.2545; 0.8301 0.7577 0.0026; 0.6752 0.6599 0.2537", "N": "0.9889 0.0035 0.1926; 0.1550 0.2412 0.1806; 0.9851 0.1689 0.4418; 0.1299 0.4164 0.4486; 0.9907 0.0084 0.6910; 0.1294 0.2662 0.6989; 0.9948 0.1714 0.9439; 0.1747 0.4138 0.9485; 0.9889 0.5126 0.1946; 0.1411 0.7504 0.1939; 0.9757 0.6581 0.4477; 0.1321 0.9246 0.4326; 0.9923 0.5025 0.7070; 0.1407 0.7527 0.7253; 0.9866 0.6640 0.9384; 0.1424 0.9296 0.9429; 0.5107 0.2503 0.1980; 0.5322 0.4151 0.4477; 0.5312 0.2544 0.6988; 0.3221 0.1816 0.9329; 0.5011 0.4283 0.9476; 0.3458 0.4849 0.1961; 0.5202 0.7547 0.1821; 0.5435 0.9044 0.4442; 0.3185 0.4863 0.6999; 0.5343 0.7455 0.7017; 0.3432 0.6608 0.9677; 0.5212 0.8971 0.9366; 0.6824 0.0009 0.2101; 0.8329 0.2346 0.1898; 0.6792 0.1644 0.4475; 0.8321 0.4124 0.4615; 0.6805 0.0013 0.6951; 0.8332 0.2489 0.6946; 0.6796 0.1681 0.9364; 0.8156 0.4046 0.9425; 0.6596 0.4895 0.1877; 0.8417 0.7627 0.2075; 0.6815 0.6632 0.4584; 0.8390 0.9177 0.4529; 0.6903 0.5088 0.6947; 0.8365 0.7563 0.6989; 0.6658 0.6543 0.9447; 0.8476 0.9276 0.9341", "As": "0.3414 0.9879 0.1936; 0.3286 0.1944 0.4578; 0.3368 0.9802 0.6915; 0.3381 0.6788 0.4599"}}, "run_times": ["one phase's search with PET-MAD, and its r²SCAN+rVV10 relaxations in our DFT code, 6 runs (96 atoms): 878 to 3,077 s each on 8 vCPUs (AMD EPYC 9755, Intel Xeon).", "one route's r²SCAN+rVV10 relaxations and elastic bands in our DFT code, with starts and steps from PET-MAD (96 atoms): 1,224 s on 8 vCPUs (AMD EPYC 9755).", "r²SCAN+rVV10 single points in our DFT code, with a search for lower electronic states and Bader charges (96 atoms): 1,000 s on 8 vCPUs (AMD EPYC 9755).", "the phases, bands and saddle relaxed again in r²SCAN, in our DFT code, with steps from PET-MAD (96 atoms): 683 s on 8 vCPUs (AMD EPYC 9755).", "r²SCAN single points in our DFT code, with a search for lower electronic states (96 atoms): 728 s on 8 vCPUs (AMD EPYC 9755).", "the phases, bands and saddle relaxed again in PBEsol, in our DFT code, with steps from PET-MAD (96 atoms): 734 s on 8 vCPUs (AMD EPYC 9755).", "PBEsol single points in our DFT code, with a search for lower electronic states (96 atoms): 168 s on 8 vCPUs (AMD EPYC 9755).", "the phases, bands and saddle relaxed again in LDA, in our DFT code, with steps from PET-MAD (96 atoms): 586 s on 8 vCPUs (AMD EPYC 9755).", "LDA single points in our DFT code, with a search for lower electronic states (96 atoms): 198 s on 8 vCPUs (AMD EPYC 9755).", "HSE06 single points in our DFT code, with a search for lower electronic states (96 atoms): 101 s on one H100."]}